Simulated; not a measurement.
{"formula": "Zn2SnGeN4", "space_group": "I-4", "property": "surface energy and band edges", "of": {"face": "(1 1 0)", "terminations": ["ZnGeN2, with N at 1.53 Å beneath it as cut", "N, with ZnSn at 0.11 Å beneath it as cut"]}, "method": {"name": "r²SCAN on a slab, with HSE06 for the band edges that are marked so", "program": "dft", "known_error": "In our tests on ten faces, ionisation energies were on average 0.4 eV off in HSE06 and 0.8 in r²SCAN, and up to 1.1 and 1.7 too low (MgO), and seven faces' affinities 0.3 and 0.4 eV off on average, and up to 0.9 and 1.2; the surface energy is untested."}, "notes": ["The band edges are the crystal's own, and leave out the face's states in the gap, which either side may hold.", "The cut breaks 6.6 Zn–N (2.03 to 2.06 Å), 3.3 Ge–N (1.87 Å) and 3.3 Sn–N (2.06 Å) bonds per nm², for the two new faces together.", "The slab's two sides differ, so its energy and stress are their means, and any pair of numbers is in the order of the terminations.", "The slab is bare and stoichiometric. A learned potential (PET-OMat) chose its cut and starting positions, from which r²SCAN relaxed it, with its middle held. A reconstruction may have been missed.", "The values leave out spin–orbit coupling.", "The remaining notes are on the crystal's structure and ground state.", "The gap in r²SCAN is typically 20 to 30% too narrow, by our tests."], "values": {"mean_surface_energy_J_per_m2": 1.79, "ionisation_energy_eV": [6.19, 5.75], "electron_affinity_eV": [5.02, 4.59], "ionisation_energy_hse06_eV": [6.69, 6.18], "electron_affinity_hse06_eV": [4.66, 4.15], "filled_surface_states_above_valence_top_eV": 0.22, "mean_tensile_surface_stress_averaged_over_directions_N_per_m": -0.2, "outer_atoms_move_out_from_slab_middle_A": [{"N": {"least": -0.01, "greatest": 0.1}, "Zn": -0.19, "Ge": -0.26}, {"N": 0.07}]}, "structure": {"cell": {"a": 4.647, "c": 9.166}, "sites": [["Zn", "2a", 0, 0, 0], ["Zn", "2c", 0, 0.5, 0.25], ["Sn", "2b", 0, 0, 0.5], ["Ge", "2d", 0, 0.5, 0.75], ["N", "8g", 0.2306, 0.2647, 0.8673]], "relaxed_in": "r²SCAN", "starting_structure": "a calculated one from the Open Quantum Materials Database", "slab": {"atoms": 48, "thickness_A": 19.7, "surface_cell": {"a": 5.64, "b": 5.64, "gamma": 108.7}}}, "ground_state": {"method": "r²SCAN", "program": "dft", "energy_above_hull_meV_per_atom": 15, "magnetic_order": "none"}, "run_times": {"this_property": ["The learned potential PET-OMat, first guess at the structure, which DFT may not use (8 atoms): 10 s on 4 vCPUs (AMD EPYC).", "The learned potential PET-OMat, screening and relaxations of candidate slabs, 4 runs (at most 128 atoms): from 44 s (1 face) to 6.1 min (14 faces) on 16 vCPUs, summing to 10 min.", "r²SCAN single point, 23 runs: from 16 s (48 atoms, 25 k-points, cell with vacuum) to 6.3 min (96 atoms, 49 k-points, cell with vacuum) on 16 vCPUs, summing to 41 min.", "r²SCAN single point, 9 runs: from 9 s (8 atoms, 128 k-points) to 40 s (24 atoms, 25 k-points, cell with vacuum) on 4 vCPUs (Intel Xeon), summing to 3.4 min.", "r²SCAN relaxation in a fixed cell, 8 runs (cell with vacuum): from 8 s (24 atoms, 16 k-points, 5 steps) to 2.4 min (48 atoms, 32 k-points, 5 steps) on 16 vCPUs, summing to 7.5 min.", "r²SCAN single point with band energies (48 atoms, 25 k-points, bands at 38 k-points, cell with vacuum): 94 s on 16 vCPUs (Intel Xeon).", "r²SCAN single point with band energies, 2 runs (8 atoms, bands at 1 k-point): 3 s (75 k-points) and 12 s (128 k-points) on 4 vCPUs (Intel Xeon).", "HSE06 single point (8 atoms, 128 k-points): 9 s on 16 vCPUs (AMD EPYC).", "HSE06 single point, 3 runs (cell with vacuum): from 75 s (32 atoms, 9 k-points) to 86 s (48 atoms, 10 k-points) on 16 vCPUs, summing to 4.0 min.", "Together these used 18 vCPU-hours.", "These runs were for 6 cuts of its faces together."]}}